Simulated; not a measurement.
{"formula": "Sc2Pd8P", "space_group": "Immm", "property": "plasma frequency and Fermi velocity", "method": {"name": "r²SCAN", "program": "The DFT code and BoltzTraP2 26.3.1", "known_error": "In our tests on 28 metals, its plasma frequencies missed the measured ones by 13% in the median and were mostly too high, most of all in the magnets Fe and FeSn, at 1.7 and 2.6 times the measured."}, "notes": ["BoltzTraP2 interpolated the bands from 1513 irreducible k-points. The sums over the Fermi surface are at 300 K, without spin–orbit coupling. The plasma frequency is Drude's, unscreened. All electrons are taken to have one mean free path λ, which isn't calculated. Correlations that make electrons heavier are left out."], "values": {"plasma_frequency_eV": 3.18, "rms_fermi_velocity_1e5_m_per_s": 4.19, "resistivity_times_mean_free_path_1e-16_ohm_m2": 22.1, "lowest_plasma_frequency_eV": 2.47, "highest_plasma_frequency_eV": 3.68, "resistivity_times_mean_free_path_along_best_axis_1e-16_ohm_m2": 16.6, "resistivity_times_mean_free_path_along_worst_axis_1e-16_ohm_m2": 34.5}, "structure": {"cell": {"a": 4.522, "b": 5.647, "c": 13.53}, "sites": [["Sc", "4i", 0, 0, 0.1884], ["Pd", "4g", 0, 0.2539, 0], ["Pd", "4j", 0.5, 0, 0.3102], ["Pd", "8l", 0, 0.2557, 0.3701], ["P", "2c", 0.5, 0.5, 0]], "relaxed_in": "r²SCAN", "starting_structure": "a calculated one from the Alexandria database"}, "ground_state": {"method": "r²SCAN", "program": "dft", "energy_above_hull_meV_per_atom": 84, "magnetic_order": "none"}, "notes_on_the_results": {"notes": ["The plasma frequency is 3.68 eV along a, 3.27 along b and 2.47 along c, with a root mean square of 3.18. On their own k-mesh, these sums have 0.34 states per eV and atom at the Fermi level.", "The resistivity times λ is 16.6 × 10⁻¹⁶ Ω m² along a, 21.4 along b and 34.5 along c, with a harmonic mean of 22.1."]}, "run_times": {"this_property": ["r²SCAN single point with band energies, 8 runs (11 atoms, 240 k-points): from 15 s (bands at 79 k-points) to 48 s (bands at 757 k-points) on 16 vCPUs (Intel Xeon), summing to 3.5 min.", "BoltzTraP2, band interpolation and Boltzmann transport, 4 runs (11 atoms, 5 bands): from 3 s (503 irreducible k-points) to 10 s (1,513 irreducible k-points) on 4 vCPUs (AMD EPYC), summing to 23 s.", "Together these used 58 vCPU-minutes."]}}